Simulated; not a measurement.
{"formula": "Sn", "space_group": "P6/mmm", "property": "optical response and colour of a metal", "method": {"name": "r²SCAN", "program": "dft", "known_error": "In our tests on 21 metals, its reflectance near 633 nm missed the measured one by 4 percentage points in the median, but by 19 to 28 in copper, TiN and AuAl₂, and in an earlier test by 38 in VN."}, "notes": ["The spectrum is that of independent particles, without local fields or spin–orbit coupling. The free electrons' damping isn't calculated, but taken as 0.1 eV. The transitions between bands are smeared by 0.1 eV, and their lifetimes, which would smooth peaks and dips, are left out.", "A reflectance is a flat surface's at normal incidence, and the colour is that of its mirror reflection in daylight. They and ε are means over polarisations. The film is free-standing and has that mean ε, and the sunlight is AM1.5G. The sphere is far smaller than the wavelength, and a value for a range is a mean over photon energy. The dip is the lowest clear local minimum from 390 to 750 nm, and its place is only rough.", "The lowest plasmon is taken as the first energy at which ε₁ rises through zero with an ε₂ under 2, or under 5 if that zero is sharp. The strongest peak of energy loss can lie far higher. Over 8 eV ε₁ often grazes zero, so the plasmon can be many eV wide, and another zero could have counted. Its energy hasn't been tested against measurement.", "The remaining notes are on the crystal's structure and ground state.", "r²SCAN puts grey tin, the reference for Sn, about 0.1 eV per atom too far below white tin, the metal (against the real difference in Mehl et al., arXiv:2010.07168). So a metal's formation energy can be about 0.1 eV too high for each Sn atom, as our fit to measured intermetallics also finds, with a wide scatter. That changes its energy above the hull only where elemental Sn is a competing phase."], "caution": "The crystal's structure or ground state is in some doubt; see the notes after the results.", "values": {"unscreened_plasma_energy_of_free_electrons_eV": 10.33, "least_unscreened_plasma_energy_over_polarisations_eV": 10.07, "polarisation_of_plasmon_and_onset": "none, as they are those of the mean ε", "lowest_plasmon_eV": 13.6, "interband_onset_eV": null, "reflectance_percent": {"450 nm": 88, "550 nm": 87, "633 nm": 81, "650 nm": 79}, "permittivity_at_633_nm": {"ε1": -34, "ε2": 38}, "dip_in_reflectance": {"wavelength_nm": 660, "reflectance_percent": 78}, "interband_ε2": {"0.5 eV": 9.2, "0.75 eV": 5.3, "1 eV": 5.9, "1.25 eV": 24, "1.5 eV": 66, "2 eV": 36, "3 eV": 5.6, "5 eV": 5.1}, "plasmonic_quality_−ε1/ε2_at_633_nm": 0.9, "colour_CIELAB": {"L*": 94, "a*": -2, "b*": -2, "C*": 2}, "sunlight_absorbed_by_an_opaque_piece_percent": 15, "daylight_through_a_10_nm_film_percent": 10, "width_of_hyperbolic_range_eV": 0.0, "absorption_of_a_small_sphere_in_water_um2_per_um3": {"400 to 700 nm": 4.1, "700 to 1350 nm": 2.0}, "mean_interband_ε2_from_800_to_2500_nm": 22}, "structure": {"cell": {"a": 3.241, "c": 3.025}, "sites": [["Sn", "1a", 0, 0, 0]], "relaxed_in": "r²SCAN", "starting_structure": "a calculated one from the Open Quantum Materials Database"}, "ground_state": {"method": "r²SCAN", "program": "dft", "energy_above_hull_meV_per_atom": 136, "magnetic_order": "none"}, "notes_on_the_results": {"notes": ["The free electrons' plasma energy is 10.33 eV (10.5 across c and 10.1 along c). With the transitions between bands, the lowest plasmon lies at 13.60 eV, where the mean ε₁ rises through zero and ε₂, with the free electrons' part, is 0.17.", "Up to 8 eV, the mean ε₂ of the transitions between bands has local peaks of 69 at 1.5 eV and 6.3 at 5.2 eV. It is already over 1 at 0.3 eV, the lowest energy that is looked at, so no onset is given. A clear window, in which it stays under 1 just above the plasmon, is looked for only where the plasmon lies under 5 eV.", "At 633 nm, by axis, ε is −28 + 47i across c and −47 + 22i along c. Depending on the polarisation, it reflects 77% across c and 89% along c, a contrast of 12 points.", "Between 0.5 and 5 eV, a small sphere of it in water absorbs with its most prominent peak at 4.47 eV, where its cross-section for each volume is 209 μm² per μm³ and ε is −3.5 + 1.1i for the polarisation that absorbs most. The sphere's plasmon needs ε₁ near −3.5 and a small ε₂.", "From 1.23 eV to 1.39 eV, ε₁ is negative for one polarisation and positive for another. But to count as hyperbolic it has to be larger in size than ε₂ in both, and no such range is 0.05 eV wide. Within that stretch it comes nearest at 1.28 eV, where ε is −15 + 33i across c and 15 + 44i along c.", "The remaining notes are on the crystal's structure and ground state.", "The crystal's relaxation began in space group Cmcm with 2 atoms in the primitive cell, and ended within 0.03 Å of the higher symmetry of space group P6/mmm.", "Another structure of this formula, a measured one (COD 9008568) in space group Fd-3m, lies 135 meV per atom below the crystal."]}, "run_times": {"this_property": ["r²SCAN single point with independent-particle optics (1 atom, 2,366 k-points, 17 bands, k·p interpolation between the k-points): 14 s on 4 vCPUs (AMD EPYC)."]}}